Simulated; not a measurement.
{"formula": "SrAg2GaAl", "space_group": "Imm2", "property": "electric field gradients and quadrupole couplings", "method": {"name": "r²SCAN", "program": "dft", "known_error": "In our tests on 74 crystals, 83 quadrupole couplings of various elements lay typically 10% from the measured ones, and within 25% four times in five, though small ones can be far off."}, "notes": ["The gradients are for atoms at rest. Vzz is the tensor's principal value of largest size. A coupling is the size of eQVzz/h, for the isotope's tabulated quadrupole moment Q (Stone, IAEA, INDC(NDS)-0833, 2021). A site's number counts its element's sites in the structure's order."], "caution": "Some of these results are doubtful; see the notes after them.", "structure": {"cell": {"a": 4.443, "b": 4.542, "c": 10.969}, "sites": [["Sr", "2a", 0, 0, 0], ["Ag", "2a", 0, 0, 0.3839], ["Ag", "2b", 0, 0.5, 0.7347], ["Ga", "2a", 0, 0, 0.6211], ["Al", "2b", 0, 0.5, 0.2492]], "relaxed_in": "r²SCAN", "starting_structure": "a calculated one from the Alexandria database"}, "values": {"sites": {"Sr": {"Vzz_1e21_V_per_m2": -2.2, "asymmetry": 0.14, "isotope": "87Sr", "quadrupole_coupling_size_MHz": 16.2, "highest_NQR_line_MHz": 2.7}, "Ag1": {"Vzz_1e21_V_per_m2": 7.76, "asymmetry": 0.19}, "Ag2": {"Vzz_1e21_V_per_m2": 7.71, "asymmetry": 0.7}, "Ga": {"Vzz_1e21_V_per_m2": -3.26, "asymmetry": 0.22, "isotope": "69Ga", "quadrupole_coupling_size_MHz": 13.5, "highest_NQR_line_MHz": 6.8}, "Al": {"Vzz_1e21_V_per_m2": 0.95, "asymmetry": 0.42, "Vzz_axis": "along b", "isotope": "27Al", "quadrupole_coupling_size_MHz": 3.38, "highest_NQR_line_MHz": 0.983}}}, "ground_state": {"method": "r²SCAN", "program": "dft", "energy_above_hull_meV_per_atom": 55, "magnetic_order": "none"}, "notes_on_the_results": {"notes": ["By Löwdin's projections, Al's p orbital along the axis of Vzz holds 0.82 electrons, and the two across it 0.79 each on average. These counts move charge from anions to cations, so they compare only between sites with like neighbours, and to about 0.03 electron. In our tests an imbalance of under 0.2 electron followed the gradient poorly.", "At Sr, Ag1, Ag2 and Ga, a coarser mesh of k-points may change the gradient by up to a quarter, or by 0.04 × 10²¹ V/m² where it is small."]}, "run_times": {"this_property": ["r²SCAN single point with electric field gradients (5 atoms, 3,840 k-points): 23 s on 16 vCPUs (AMD EPYC).", "r²SCAN single point with electric field gradients (5 atoms, 1,600 k-points): 35 s on 4 vCPUs (AMD EPYC).", "r²SCAN single point (5 atoms, 864 k-points): 33 s on 4 vCPUs (AMD EPYC).", "Together these used 11 vCPU-minutes."]}}